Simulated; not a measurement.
{"formula": "NH4Gd(C2O4)2·H2O", "space_group": "P2/c", "property": "Bader charges", "method": {"name": "r²SCAN+rVV10, with Bader's analysis of the density", "program": "our DFT code", "known_error": "In our tests on over 100 crystals, our DFT code's and VASP's mean charges of an element differed by 0.01 e in the median, and by about 0.3 e at most, in perchlorates, where our DFT code's match a calculation with all the electrons."}, "notes": ["Sites are numbered by element in the order of the structure's list, and are given only where an element's atoms differ by 0.05 e or more.", "A Bader charge is not an oxidation state: in a salt it's usually smaller, and in an alloy it also counts how the atoms share the space.", "Our own script averages the atoms' charges, and gives any maximum of the density on a bond between two like atoms of a non-metal or metalloid to those atoms.", "The remaining notes are on the crystal's structure and ground state.", "The gap in r²SCAN+rVV10 is typically 20 to 30% too narrow, by our tests.", "r²SCAN+rVV10 can choose the wrong magnetic order, or give one to a crystal that really has none."], "caution": "The crystal's structure or ground state is in some doubt; see the notes after the results.", "structure": {"cell": {"a": 8.024, "b": 6.019, "c": 12.01, "beta": 131.31}, "sites": [["N", "2e", 0, 0.01, 0.25], ["H", "4g", 0.047, 0.0867, 0.7037], ["H", "4g", 0.1324, 0.1077, 0.3328], ["H", "4g", 0.3891, 0.1114, 0.1669], ["Gd", "2f", 0.5, 0.6269, 0.25], ["C", "4g", 0.0332, 0.3878, 0.9868], ["C", "4g", 0.4164, 0.4056, 0.4507], ["O", "2f", 0.5, 1.0152, 0.25], ["O", "4g", 0.1195, 0.2549, 0.6046], ["O", "4g", 0.2356, 0.3558, 0.0584], ["O", "4g", 0.3233, 0.4084, 0.3167], ["O", "4g", 0.3848, 0.2631, 0.5117]], "relaxed_in": "r²SCAN+rVV10", "starting_structure": "a calculated one from the Materials Project"}, "values": {"mean_charges_e": {"N": -1.18, "H": 0.55, "Gd": 2.28, "C": 1.75, "O": -1.27}, "charges_of_unlike_sites_e": {"H1": 0.51, "H2": 0.51, "H3": 0.64}, "mean_basin_volumes_Å3": {"N": 18.3, "H": 2.5, "Gd": 13.6, "C": 5.0, "O": 16.3}}, "ground_state": {"method": "r²SCAN+rVV10", "program": "our DFT code", "energy_above_hull_meV_per_atom": 41, "magnetic_order": "ferromagnetic", "kind_of_order_is_decided_in_this_method": false}, "notes_on_the_results": {"notes": ["The remaining notes are on the crystal's structure and ground state.", "The magnetic order is undecided, since the lowest states are too close to rank with confidence."]}, "run_times": {"this_property": ["Our DFT code, r²SCAN+rVV10 single point with Bader charges (42 atoms, 90 k-points, spin-polarised): 89 s on 16 vCPUs (AMD EPYC)."]}}